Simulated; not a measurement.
{"formula": "ScRh3", "space_group": "P6_3/mmc", "property": "relaxed structure and formation energy", "method": {"name": "r²SCAN", "program": "dft", "known_error": "On alloys and other crystals with few anions or none in our tests, it missed measured formation enthalpies by 0.05 eV per atom and volumes by 1.5% on average. Its competing phases and elements may have used any of our builds. Put on one zero, their energies agreed within 0.13 meV per atom in nine of ten, but about one magnetic run in fifty ended in another state."}, "notes": ["A learned potential took the relaxation's first steps, and DFT finished it. No distortion of lower symmetry was looked for, except any that an order of spins or orbitals brings, so the crystal may be unstable against one.", "The hull is built from a list of measured and predicted phases of these elements, in the same method. Most of those were relaxed by a learned potential and then loosely by DFT, which in a few left the potential's cell as it was.", "In our tests the cohesive energies of 22 transition metals missed by 0.4 eV per atom on average, and a compound carries its elements' errors in proportion.", "The states at the Fermi level are averaged over about 0.1 eV.", "The formation energy is relative to hcp Sc (ferromagnetic in r²SCAN, unlike the real metal; the moments lower that metal by about 40 meV per Sc atom) and fcc Rh."], "structure": {"cell": {"a": 5.557, "c": 4.448}, "sites": [["Sc", "2c", "1/3", "2/3", 0.25], ["Rh", "6h", 0.8368, 0.6736, 0.25]], "relaxed_in": "r²SCAN", "before_relaxation": {"source": "a calculated one from the Alexandria database", "space_group": "P6_3/mmc", "cell": {"a": 5.606, "c": 4.487}, "sites": [["Sc", "2c", "1/3", "2/3", 0.25], ["Rh", "6h", 0.8362, 0.6724, 0.25]]}}, "values": {"formation_energy_eV_per_atom": -0.619, "energy_above_hull_meV_per_atom": 28, "cohesive_energy_eV_per_atom": 5.71, "band_gap_eV": 0.0, "states_at_fermi_level_per_eV_per_atom": 0.61, "unenhanced_sommerfeld_coefficient_mJ_per_K2_per_mol_of_atoms": 1.43, "density_g_per_cm3": 9.87, "volume_Å3_per_atom": 14.87, "magnetic_order": "none", "dimensions_of_bonding": 3, "is_polar": false, "nearest_neighbours_Å": {"Rh–Rh": 2.72, "Sc–Rh": 2.76}, "neighbours": {"Sc": "12 Rh (6 at 2.76 and 6 at 2.78 Å) [anticuboctahedron]", "Rh": "8 Rh (6 at 2.72 and 2 at 2.84 Å) and 4 Sc (2 at 2.76 and 2 at 2.78 Å) [anticuboctahedron]"}, "shortest_distances_of_other_pairs_Å": {"Sc–Sc": 3.9}, "lowest_mixture_of_other_formulas": [{"formula": "ScRh7", "space_group": "Fm-3m", "share_of_atoms": 0.667, "formation_energy_eV_per_atom": -0.364, "structure_is_from": "Alexandria"}, {"formula": "ScRh", "space_group": "Pm-3m", "share_of_atoms": 0.333, "formation_energy_eV_per_atom": -1.075, "structure_is_from": "the Materials Project"}], "energy_above_that_mixture_meV_per_atom": -18}, "measured": ["Measured on ScRh3 (Pm-3m): formation enthalpy -206.8 kJ/mol (powder, direct synthesis calorimetry).", "Measured on ScRh3 (Pm-3m): formation enthalpy -207 kJ/mol (give or take 0.015, by direct synthesis calorimetry).", "Measured on ScRh3 (Pm-3m): volume 14.93 Å³/atom (diffraction).", "Measured on ScRh3 (Pm-3m): volume 14.81 Å³/atom (diffraction).", "Measured on ScRh3 (Pm-3m): volume 14.83 Å³/atom (diffraction)."], "notes_on_the_results": {"notes": ["The crystal lies 28 meV per atom above another structure of this formula, a measured one (COD 2310176) in space group Pm-3m. That structure has a formation energy of −0.646 eV per atom and 14.8 Å³ per atom, and is listed with 4 atoms in its primitive cell. On its own mesh of k-points, that structure's gap is zero in r²SCAN.", "No lower state came from starting with parallel or opposed spins."]}, "run_times": {"relaxation_and_ground_state": ["The learned potential PET-MAD, first guess at the structure, which DFT may not use (8 atoms): 13 s on 4 vCPUs (AMD EPYC).", "r²SCAN single point, 10 runs (8 atoms): from 8 s (392 k-points, light settings) to 30 s (392 k-points, spin-polarised, light settings) on 4 vCPUs (Intel Xeon), summing to 2.5 min.", "r²SCAN single point, 2 runs (16 atoms, spin-polarised, light settings): 6 s (196 k-points) and 23 s (192 k-points) on 16 vCPUs.", "r²SCAN relaxation (8 atoms, 441 k-points, 5 steps): 18 s on 4 vCPUs (Intel Xeon).", "r²SCAN single point with band energies (8 atoms, 441 k-points, bands at 166 k-points): 16 s on 4 vCPUs (Intel Xeon).", "Together these used 21 vCPU-minutes."]}}